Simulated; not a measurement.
{"series": "TiF4*, on the clean faces of conductors", "what_changes": "the face", "about": "These values are gathered from the members' own records, and the series may have further members that aren't given here. A pair of members is compared in the methods that have both. The methods disagree on it if two put it in opposite orders, each by more than any stated margin, and it's otherwise too close to tell if one is within that margin. Signs are counted likewise. A percentage is null where the mean size is within the margin. Agreement between methods doesn't show that they're right.", "quantities": [{"quantity": "the energy of TiF4(g) → TiF4*, in eV", "methods_and_checks": ["Plane-wave PAW DFT. rev-vdW-DF2 made the structures and vibrations, from starts that learned potentials proposed, and r²SCAN+rVV10, optB88-vdW and RPBE are single points on those structures. optB88-vdW is close kin to rev-vdW-DF2, so their agreement shows little, and RPBE has no dispersion, so it binds large fragments too weakly. A star marks what is adsorbed. Each fragment is alone in its cell on a clean face, where a film that grows is crowded and rough. Energies are electronic, with no zero-point energy unless they say so. Against 9 binding energies of H, O and small molecules on Ru, Rh and Ir, derived from measurements, the mean absolute error was 0.33 eV (29% of the mean size) in rev-vdW-DF2, 0.49 (43%) in r²SCAN+rVV10, 0.33 (29%) in optB88-vdW and 0.29 (25%) in RPBE. In rev-vdW-DF2, all of them were too strong. RPBE's error is mostly that of NH₃ and two alkanes, which it binds too weakly or not at all. In rev-vdW-DF2, 7 differences between them of over 0.2 eV (0.61 on average) were 25% off, and 100% had the right sign. So rev-vdW-DF2 missed our pass mark (0.2 eV and 25%, with differences under 50% off and 85% right in sign). Trends between faces are barely tested. No measured case had a halogen, a precursor or a large ligand, or was on Mo or a compound. In all 26 whole reactions that were checked against tabulated enthalpies (of metal halides, carbonyls and RuO₄), all four methods put the way from the gaseous precursor to the film too far uphill, by a mean 1.6 to 1.9 eV a molecule (47% to 57% of the mean size). Their spread doesn't show this error, and how it's shared among the steps is unknown."], "members": [{"member": "Al₃Ti(110)", "rev-vdW-DF2": -2.34, "r²SCAN+rVV10": -2.68, "optB88-vdW": -2.48, "RPBE": -1.24}, {"member": "C49-TiSi₂(021)", "rev-vdW-DF2": -0.27, "r²SCAN+rVV10": -0.36, "optB88-vdW": -0.37, "RPBE": 0.17}, {"member": "C54-TiSi₂(111)", "rev-vdW-DF2": -0.22, "r²SCAN+rVV10": -0.28, "optB88-vdW": -0.31, "RPBE": 0.09}, {"member": "C54-TiSi₂(131)", "note": "In DFT 1 of its 4 starts didn't stay whole, and the lowest of those became TiF3* + F*, so this minimum may be a high and short-lived one, whose energy is no guide to how strongly the face binds it.", "rev-vdW-DF2": -2.57, "r²SCAN+rVV10": -2.91, "optB88-vdW": -2.68, "RPBE": -1.59}, {"member": "TiN(100)", "rev-vdW-DF2": -3.03, "r²SCAN+rVV10": -3.67, "optB88-vdW": -3.25, "RPBE": -1.63}, {"member": "Ti₅Si₃(0001)", "note": "It has no spin in r²SCAN+rVV10, which would make the slab a stronger magnet. Its energy includes rev-vdW-DF2's change with spin less the clean slab's, of -0.03 eV. It had the program's warning on its electronic state: unconfirmed state.", "rev-vdW-DF2": -2.43, "r²SCAN+rVV10": -2.77, "optB88-vdW": -2.53, "RPBE": -1.11}, {"member": "γ-TiAl(110)", "rev-vdW-DF2": -2.5, "r²SCAN+rVV10": -2.9, "optB88-vdW": -2.66, "RPBE": -1.49}], "agreement": {"margin": 0.05, "all methods but RPBE": {"on_each_member's_sign": {"agree": 7, "disagree": 0}, "on_each_pair's_order": {"agree": 18, "disagree": 0, "too_close_to_tell": 3}}, "all methods": {"on_each_member's_sign": {"agree": 5, "disagree": 2}, "on_each_pair's_order": {"agree": 17, "disagree": 2, "too_close_to_tell": 2}}, "r²SCAN+rVV10 against rev-vdW-DF2": {"on_each_member's_sign": {"agree": 7, "disagree": 0}, "on_each_pair's_order": {"agree": 19, "disagree": 0, "too_close_to_tell": 2}, "mean_difference": -0.316, "mean_absolute_difference_as_percent_of_the_mean_size": 16.5, "mean_absolute_difference_in_changes_between_members_as_percent_of_their_mean_size": 17.9}, "optB88-vdW against rev-vdW-DF2": {"on_each_member's_sign": {"agree": 7, "disagree": 0}, "on_each_pair's_order": {"agree": 18, "disagree": 0, "too_close_to_tell": 3}, "mean_difference": -0.131, "mean_absolute_difference_as_percent_of_the_mean_size": 6.9, "mean_absolute_difference_in_changes_between_members_as_percent_of_their_mean_size": 4.2}, "RPBE against rev-vdW-DF2": {"on_each_member's_sign": {"agree": 5, "disagree": 2}, "on_each_pair's_order": {"agree": 18, "disagree": 1, "too_close_to_tell": 2}, "mean_difference": 0.937, "mean_absolute_difference_as_percent_of_the_mean_size": 49.1, "mean_absolute_difference_in_changes_between_members_as_percent_of_their_mean_size": 39.0}}}]}